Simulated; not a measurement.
{"formula": "Rh2In3", "space_group": "Immm", "property": "orbital make-up of the electronic states", "method": {"name": "r²SCAN, with Löwdin's projections of the states", "program": "our DFT code", "known_error": "In our tests on 61 crystals, our DFT code and VASP agreed within 0.05 eV on a centre and 1 point on a share nine times in ten, but another choice of orbitals often changes a share by 10 to 60% of itself, and typically moves a centre by 0.1 eV, or by 0.3 for an early metal's d and 0.7 for a metal's p."}, "notes": ["Our DFT code projects the states on free atoms' orbitals, made orthogonal by Löwdin's method, and our own script averages over energy, so counts and shares are approximate.", "A shell's centre is the mean energy of the middle 80% of its filled states, over all its element's atoms, and its marks are the means around their 10% and 90% points. Its count includes its share of the bonds, so a formally empty shell has one too.", "Energies are from the Fermi level, and states are counted down to −12 eV, or −17 for In 5s and In 5p. A shell may have gaps between its marks, so its centre is a mean and needn't be a level. Weight in a distant band can pull a mark far out, and the centre too.", "Densities of states are of both spins, and are converged to about 5%, except beside narrow peaks and in dips. Those at the Fermi level are averaged over about 0.1 eV, so beside a steep edge they take in its tail.", "The rest of the states lies in shells that aren't named, such as most elements' outer s, or in no orbital, as between the atoms. Most metals' empty p shells aren't projected on, so their neighbours' counts and shares take in part of that weight.", "These states are calculated without spin–orbit coupling, which would split In 5p."], "caution": "The crystal's structure or ground state is in some doubt; see the notes after the results.", "values": {"filled_shells": {"Rh 4d": {"electrons_per_atom": 8.5, "centre_eV": -2.4, "lower_mark_eV": -4.3, "upper_mark_eV": -1.1}, "In 5s": {"electrons_per_atom": 1.0, "centre_eV": -6.08, "lower_mark_eV": -8.9, "upper_mark_eV": -2.3}, "In 5p": {"electrons_per_atom": 1.9, "centre_eV": -3.82, "lower_mark_eV": -7.7, "upper_mark_eV": -0.9}}, "states_at_the_fermi_level_per_eV_per_atom": 0.38, "mean_states_per_eV_per_atom_in_ranges_from_the_fermi_level": {"−1.5 to 0 eV": 0.6, "−0.3 to 0 eV": 0.39, "0 to 0.3 eV": 0.39, "0 to 1.5 eV": 0.38}, "shares_at_the_fermi_level_percent": {"Rh 4d": 49, "In 5p": 37, "In 5s": 9, "the rest": 5}, "states_at_the_fermi_level_per_eV_per_atom_of_its_element": {"Rh 4d": 0.47, "In 5s": 0.059, "In 5p": 0.23}}, "structure": {"cell": {"a": 4.212, "b": 5.828, "c": 7.633}, "sites": [["Rh", "4g", 0, 0.2689, 0], ["In", "2b", 0, 0.5, 0.5], ["In", "4i", 0, 0, 0.3054]], "relaxed_in": "r²SCAN", "starting_structure": "a calculated one from the Alexandria database"}, "ground_state": {"method": "r²SCAN", "program": "our DFT code", "energy_above_hull_meV_per_atom": 96, "magnetic_order": "none"}, "notes_on_the_results": {"notes": ["Within 1.5 eV of the Fermi level the density of states, per eV and atom and averaged over about 0.1 eV, is highest (1.11) at the lower end of that range. Within 1.5 eV of the Fermi level it is lowest (0.29) at the upper end of that range.", "The remaining notes are on the crystal's structure and ground state.", "Another structure of this formula, one from Alexandria in space group P-3m1, lies 77 meV per atom below the crystal."]}, "run_times": {"this_property": ["Our DFT code, r²SCAN single point with density of states (5 atoms, 10×10×10 k-mesh, 19×19×19 k-mesh for the density of states): 24 s on 16 vCPUs (Intel Xeon)."]}}